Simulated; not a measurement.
{"formula": "Y4RuAl", "space_group": "C2/c", "property": "Bader charges", "method": {"name": "r²SCAN, with Bader's analysis of the density", "program": "our DFT code", "known_error": "In our tests on over 100 crystals, our DFT code's and VASP's mean charges of an element differed by 0.01 e in the median, and by about 0.3 e at most, in perchlorates, where our DFT code's match a calculation with all the electrons."}, "notes": ["A Bader charge is not an oxidation state: in a salt it's usually smaller, and in an alloy it also counts how the atoms share the space.", "Our own script averages the atoms' charges, and gives any maximum of the density on a bond between two like atoms of a non-metal or metalloid to those atoms.", "Electrons between the atoms, as in an electride, count as an atom's unless the density has a maximum there."], "caution": "The crystal's structure or ground state is in some doubt; see the notes after the results.", "values": {"mean_charges_e": {"Y": 1.2, "Ru": -2.47, "Al": -2.32}, "mean_basin_volumes_Å3": {"Y": 21.8, "Ru": 31.9, "Al": 42.9}}, "structure": {"cell": {"a": 8.908, "b": 13.271, "c": 6.167, "beta": 117.23}, "sites": [["Y", "8f", 0.1157, 0.174, 0.0774], ["Y", "8f", 0.2155, 0.4318, 0.3228], ["Ru", "4e", 0, 0.0007, 0.25], ["Al", "4e", 0, 0.6294, 0.25]], "relaxed_in": "r²SCAN", "starting_structure": "a calculated one from the Alexandria database"}, "ground_state": {"method": "r²SCAN", "program": "our DFT code", "energy_above_hull_meV_per_atom": 60, "magnetic_order": "ferromagnetic", "kind_of_order_is_decided_in_this_method": false}, "notes_on_the_results": {"notes": ["The remaining notes are on the crystal's structure and ground state.", "The magnetic order is undecided, since a rougher run with opposed spins, which are slight within the atomic spheres, ended near or below parallel spins and wasn't followed up. DFT often gives a metal weak moments that the real one lacks, so this one's may not be real."]}, "run_times": {"this_property": ["Our DFT code, r²SCAN single point with Bader charges (12 atoms, 288 k-points, spin-polarised): 62 s on 16 vCPUs (AMD EPYC)."]}}